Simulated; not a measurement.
{"formula": "MoSi2", "space_group": "I4/mmm", "property": "relaxed structure and ground state", "method": {"name": "r²SCAN+D4", "program": "dft", "in_general": "The crystal is relaxed with density functional theory in a plane-wave PAW code, using r²SCAN+D4, with spin. That is r²SCAN, a meta-GGA functional, with the D4 correction for dispersion forces. DFT starts from a learned potential's guess (PET-MAD or PET-OMat) where that lies near the starting structure, and from the starting structure too where the guess goes far. A few collinear magnetic orders are tried wherever a moment survives, and the relaxation keeps the starting symmetry unless such an order lowers it. All this is at 0 K, for perfectly ordered crystals, without zero-point energy, spin–orbit coupling or a Hubbard U. D4 adds an attraction between pairs of atoms, whose strength goes by their elements, their numbers of neighbours and their estimated charges, and a term for triples. For many elements the pairs' strength can change abruptly with the number of neighbours, which put steps of up to 40 meV per atom in the energies of their measured crystals as we scaled the cells. Such steps turned up with Be, Na, Mg, K, Ca, Cr, Mn, Fe, Co, Ni, Rb, Sr, Tc, Ru, Pd, In, Sn, Cs, Ba, Eu, Re, Os, Tl and Pb, though seldom with some of them. Smaller ones, of up to about 7 meV per atom, also turned up with some of the other elements, most often Mo and W."}, "structure": {"cell": {"a": 3.191, "c": 7.799}, "sites": [["Mo", "2a", 0, 0, 0], ["Si", "4e", 0, 0, 0.3352]], "relaxed_in": "r²SCAN+D4", "starting_structure": "a measured one from the Crystallography Open Database", "before_relaxation": {"space_group": "I4/mmm", "cell": {"a": 3.2, "c": 7.861}, "sites": [["Mo", "2a", 0, 0, 0], ["Si", "4e", 0, 0, 0.333]]}}, "values": {"volume_Å3_per_atom": 13.24, "density_g_per_cm3": 6.36, "formation_energy_eV_per_atom": -0.519, "band_gap_eV": 0.0, "magnetic_order": "none"}, "measured": ["Measured at an unlisted temperature: a = 3.200 Å and c = 7.861 Å (Zeitschrift für Physikalische Chemie (Leipzig) 128, 39, 1927; COD 1010282). Cells that old were often given in kX units, and so may be 0.2% too short. The relaxed volume is 1.4% smaller. In the measured cell, the relaxed fractional coordinates put every atom within 0.02 Å of its measured place."], "notes_on_the_results": {"notes": ["Relaxed MoSi₂: space group I4/mmm, 3 atoms in the primitive cell, 13.24 Å³ per atom, 6.36 g/cm³", "Neighbours: Mo has 10 Si (8 at 2.60 and 2 at 2.61 Å) and 4 Mo at 3.19 Å. Si has 5 Si (1 at 2.57 and 4 at 2.62 Å) and 5 Mo (4 at 2.60 and 1 at 2.61 Å).", "Formation energy: −0.519 eV per atom, from bcc Mo (space group Im-3m) and Si (space group Fd-3m).", "Magnetism: no moments. No lower state came from starting with parallel spins.", "Band gap (r²SCAN+D4): none, so it is a metal. Its electrons could fill whole bands, but these overlap the next by at least 1.02 eV. The density of states at the Fermi level, averaged over about 0.1 eV, is 0.07 per eV per atom."]}, "run_times": {"this_calculation": ["r²SCAN+D4 single point, 4 runs (3 atoms): from 3 s (200 k-points, spin-polarised) to 5 s (864 k-points, spin-polarised, light settings) on 4 vCPUs, summing to 16 s.", "r²SCAN+D4 relaxation (3 atoms, 972 k-points, 6 steps): 8 s on 4 vCPUs (AMD EPYC).", "r²SCAN+D4 relaxation (3 atoms, 5,400 k-points, 5 steps): 7 s on 16 vCPUs (AMD EPYC).", "r²SCAN+D4 single point with band energies (3 atoms, 1,125 k-points, bands at 460 k-points): 4 s on 4 vCPUs (AMD EPYC).", "Together these used 3.7 vCPU-minutes."]}}